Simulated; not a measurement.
{"formula": "Nb6InBi", "space_group": "Pm-3", "property": "Bader charges", "method": {"name": "r²SCAN, with Bader's analysis of the density", "program": "our DFT code", "known_error": "In our tests on over 100 crystals, our DFT code's and VASP's mean charges of an element differed by 0.01 e in the median, and by about 0.3 e at most, in perchlorates, where our DFT code's match a calculation with all the electrons."}, "notes": ["A Bader charge is not an oxidation state: in a salt it's usually smaller, and in an alloy it also counts how the atoms share the space.", "Our own script averages the atoms' charges, and gives any maximum of the density on a bond between two like atoms of a non-metal or metalloid to those atoms.", "Electrons between the atoms, as in an electride, count as an atom's unless the density has a maximum there.", "The values leave out spin–orbit coupling."], "caution": "The crystal's structure or ground state is in some doubt; see the notes after the results.", "structure": {"cell": {"a": 5.335}, "sites": [["Nb", "6f", 0.2496, 0, 0.5], ["In", "1a", 0, 0, 0], ["Bi", "1b", 0.5, 0.5, 0.5]], "relaxed_in": "r²SCAN", "starting_structure": "a calculated one, made by putting other elements into a structure from the Materials Project or the Crystallography Open Database and relaxing it with the learned potential PET-OMat"}, "values": {"mean_charges_e": {"Nb": 0.29, "In": -0.73, "Bi": -1.02}, "mean_basin_volumes_Å3": {"Nb": 17.8, "In": 20.7, "Bi": 24.1}}, "ground_state": {"method": "r²SCAN", "program": "our DFT code", "energy_above_hull_meV_per_atom": 22, "magnetic_order": "ferromagnetic", "kind_of_order_is_decided_in_this_method": false}, "notes_on_the_results": {"notes": ["The remaining notes are on the crystal's structure and ground state.", "The magnetic order is undecided, since the lowest states are too close to rank with confidence. DFT often gives a metal weak moments that the real one lacks, so this one's may not be real."]}, "run_times": {"this_property": ["Our DFT code, r²SCAN single point with Bader charges (8 atoms, 9×9×9 k-mesh, spin-polarised): 41 s on 4 vCPUs (AMD EPYC)."]}}